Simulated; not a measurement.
{"reaction": "SiF4(PH3) → SiF4 + PH3", "what": "Loss of PH3 from tetrafluoro(phosphine)silicon as a neutral molecule, in the gas", "ligands": {"PH3": "phosphine"}, "about": "Each species is calculated as one uncharged molecule in vacuum, in its lowest form found, whatever its form in a real solid, liquid or vapour. Molecules are chosen to fill series, and some have never been made.", "series": ["Loss of PH3 from MF4(PH3) as a neutral molecule, in the gas", "Loss of L from SiF4L as a neutral molecule, in the gas"], "method": {"program": "The DFT code, in Gaussian basis sets, with all electrons and scalar relativity (X2C).", "structures": "Shapes, conformers and spins were searched with the learned potential OrbMol-v2. The lowest few of each spin were then relaxed in PBE0-D3(BJ), which also gave the harmonic vibrations. That used x2c-TZVPPall on C and H, and the energies' basis on other atoms.", "energies": "Single points on those structures, each with a search for lower electronic states, in x2c-TZVPPall (quadruple zeta from K on) with added diffuse functions, and with no counterpoise correction. Open shells are unrestricted, and so is a singlet where that lowers it. Each species has the spin that is lowest in ωB97M-V, which is the main method. ωB97M(2) is a double hybrid.", "CCSD(T)": "On restricted Hartree–Fock orbitals, in x2c-TZVPPall, plus MP2's change on going to x2c-QZVPPall with added diffuse functions. Hf to Hg instead have cc-pwCVTZ-PP and cc-pwCVQZ-PP, with core potentials. The valence is correlated, with any shells just under it, and the rest is frozen. It isn't extrapolated to a complete basis.", "thermal_terms": "An ideal gas at 1 bar, of rigid rotors with PBE0-D3(BJ)'s unscaled harmonic vibrations. The entropy of modes under about 100 cm⁻¹ is damped by Grimme's formula. Only one conformer counts, so entropies and free energies of floppy molecules are rough. All the methods share these terms, and the spin–orbit shift.", "charges_and_bond_orders": "Intrinsic charges and spin populations come from the DFT code's own form of intrinsic atomic orbitals, and bond orders are Wiberg–Mayer indices in similar orbitals.", "spin_orbit_coupling": "Only degenerate radicals' first-order lowering is counted, from their PBE0 orbitals, or for a free atom from the DFT code's built-in PBE atom."}, "check_against_measurements": "This reaction counts as unchecked, as the check had too few cases like it. On 25 measured binding enthalpies of neutral ligands (mostly CO on transition metals, and amines and ethers on group 13), ωB97M-V is off by a mean of 13 kJ/mol (12%), and misses the marks that were set beforehand.", "check_of_the_search": "Of 139 random reactions that were searched again, with 2.5 times the effort and other random starts, 0 of 263 species and 2 of 32 saddles came out over 4 kJ/mol lower. The largest fall in a barrier was 41 kJ/mol (13%). The reaction enthalpies moved by a mean of 0.1 kJ/mol (0.04%). That leaves out 1 whose repeat hadn't ended.", "products_less_reactants": {"enthalpy_at_298_K_kJ_per_mol": {"ωB97M-V": 4.0, "PBE0-D3(BJ)": 4.4, "r²SCAN-D4": 3.8, "ωB97M(2)": 2.5, "CCSD(T)": 2.1}, "agreement": "The 5 values leave its sign open, as at least one is within 4 kJ/mol of zero. They span 2 kJ/mol, or 57% of ωB97M-V's.", "its_parts_kJ_per_mol": {"ωB97M-V electronic energy": 9.1, "spin–orbit shift": 0.0, "PBE0-D3(BJ) zero-point energy": -2.2, "heating to 298 K": -2.9}, "PBE0-D3(BJ)_entropy_at_298_K_J_per_mol_K": 92, "ωB97M-V_Gibbs_energy_at_1_bar_kJ_per_mol": {"298 K": -24, "500 K": -46, "700 K": -69}, "D3(BJ)_dispersion's_part_of_PBE0's_value_kJ_per_mol": 4.9}, "the_broken_bond_in_PBE0-D3(BJ)": {"ligand": "PH3", "binds": "not bonded to the centre", "distances_Å": {"Si–P": 3.681}, "bond_order": 0.04, "ligand's_intrinsic_charge_e": 0.02, "ligand's_Bader_charge_e": 0.03, "electronic_energy_to_part_the_unrelaxed_fragments_kJ_per_mol": 10, "their_relaxation_afterwards_kJ_per_mol": {"the rest": -1, "the ligand": 0}}, "ceilings_on_the_rate": {"method": "A rough ceiling, as no path was searched: the equilibrium constant, times the rate at which the two products would rejoin if every collision of hard spheres 5 Å across did so, and at most kT/h. A barrier to rejoining, a change of spin or the need to line up makes the real rate lower, perhaps by powers of ten. It's the forward rate alone, in the high-pressure limit, so a small molecule at a reactor's pressure can be far slower, and a surface far faster. The rates aren't checked against measurements, and an error of 10 kJ/mol changes one 8-fold at 300 °C. The methods share their entropies, whose error can be tenfold too, and isn't in the spread.", "200 °C": "In every method it's at the cap that kT/h sets, 10^13.0 per s, so the energies don't limit it.", "300 °C": "In every method it's at the cap that kT/h sets, 10^13.1 per s, so the energies don't limit it.", "400 °C": "In every method it's at the cap that kT/h sets, 10^13.1 per s, so the energies don't limit it."}, "species": [{"species": "SiF4(PH3)", "name": "tetrafluoro(phosphine)silicon", "formula": "H3F4PSi", "spin": "singlet", "starts_relaxed": {"by the learned potential": 32, "by DFT, until clearly higher": 4}, "in_PBE0-D3(BJ)": {"bonds_to_the_centre": [{"ligand": "F", "count": 4, "distances_Å": {"Si–F": 1.562}, "bond_order": 0.7, "relaxed_force_constant_N_per_m": 619, "ligand's_intrinsic_charge_e": -0.54}, {"ligand": "PH3", "count": 1, "binds": "not bonded to the centre", "distances_Å": {"Si–P": 3.681}, "bond_order": 0.04, "ligand's_intrinsic_charge_e": 0.02}], "angles_degrees": {"F–Si–F": [108, 111]}, "centre's_charge_e": {"intrinsic": 2.15, "Bader": 3.35}, "dipole_moment_D": 1.25, "highest_filled_level_eV": -8.09, "orbital_gap_eV": 7.62, "zero_point_energy_kJ_per_mol": 98.1, "entropy_at_298_K_J_per_mol_K": 402, "strongest_harmonic_infrared_bands_[cm⁻¹,km/mol]": [[366, 87], [992, 194], [1012, 130], [1026, 387], [2428, 79]], "atoms_Å": "Si 0.000 0.000 0.000; F -1.046 1.042 -0.509; F 0.466 -0.860 -1.221; F -0.642 -0.957 1.055; F 1.251 0.719 0.597; P -1.103 2.032 2.864; H -0.931 3.439 2.915; H -0.602 1.830 4.175; H -2.454 2.088 3.288"}}, {"species": "SiF4", "name": "silicon tetrafluoride", "formula": "F4Si", "spin": "singlet", "starts_relaxed": {"by the learned potential": 16, "by DFT, until clearly higher": 3}, "in_PBE0-D3(BJ)": {"bonds_to_the_centre": [{"ligand": "F", "count": 4, "distances_Å": {"Si–F": 1.561}, "bond_order": 0.7, "relaxed_force_constant_N_per_m": 631, "ligand's_intrinsic_charge_e": -0.54}], "angles_degrees": {"F–Si–F": [109]}, "centre's_charge_e": {"intrinsic": 2.17, "Bader": 3.35}, "dipole_moment_D": 0.0, "highest_filled_level_eV": -12.8, "orbital_gap_eV": 12.28, "zero_point_energy_kJ_per_mol": 33.0, "entropy_at_298_K_J_per_mol_K": 284, "strongest_harmonic_infrared_bands_[cm⁻¹,km/mol]": [[379, 132], [1026, 688]], "atoms_Å": "Si 0.000 0.000 0.000; F -0.203 -1.107 -1.082; F -1.383 0.619 0.378; F 0.654 -0.628 1.271; F 0.932 1.117 -0.567"}}, {"species": "PH3", "name": "phosphine", "formula": "H3P", "smiles": "P", "spin": "singlet"}], "notes_on_the_results": {"remarks": ["In the lowest form found, PH3 is only loosely held, over 1.3 times the sum of the covalent radii from the centre."]}, "run_times": ["search over shapes, conformers and spins, with the learned potential OrbMol-v2, 3 runs (4 to 9 atoms): 8 to 36 s each on 4 vCPUs (AMD EPYC).", "PBE0-D3(BJ) relaxations and vibrations, in the DFT code, 3 runs (4 to 9 atoms): 8 to 142 s each on 4 vCPUs (AMD EPYC).", "single points in four functionals, with PBE0's charges and bond orders, in the DFT code, 3 runs (4 to 9 atoms): 8 to 73 s each on 4 vCPUs (AMD EPYC).", "CCSD(T) in a triple-zeta basis, and MP2 in a quadruple-zeta one, in the DFT code, 2 runs (5 to 9 atoms): 8 to 62 s each on 8 vCPUs (AMD EPYC).", "CCSD(T) in a triple-zeta basis, and MP2 in a quadruple-zeta one, in the DFT code (4 atoms): 4 s on 4 vCPUs (AMD EPYC).", "PBE0-D3(BJ) single points of the two unrelaxed fragments, in the DFT code (5 atoms): 9 s on 4 vCPUs (AMD EPYC)."]}